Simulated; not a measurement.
{"formula": "C8H4CuN2O4", "space_group": "Pnma", "property": "magnetic ground state among collinear orders", "method": {"name": "r²SCAN+rVV10", "program": "dft", "known_error": "On insulators without a U in our tests, it told rightly whether a magnet has a net moment or is an antiferromagnet in 124 of 135, missed measured ordered moments by 0.4 μB on average, and gave an order to 9 of 22 that really have none. Its competing phases and elements may have used any of our builds. Put on one zero, their energies agreed within 0.13 meV per atom in nine of ten, but about one magnetic run in fifty ended in another state."}, "notes": ["The moments are spins alone, and a site's is that within a sphere whose radius is about 0.4 of its atom's shortest bond.", "A label such as O2 counts that element's sites, in the structure's order.", "Without a U, the gap in r²SCAN+rVV10 of a compound with moments on an open d shell can be several times too narrow."], "caution": "Some of these results are doubtful; see the notes after them.", "structure": {"cell": {"a": 7.318, "b": 6.687, "c": 15.242}, "sites": [["Cu", "4c", 0.081, 0.25, 0.1753], ["C", "4c", 0.0263, 0.25, 0.5007], ["C", "4c", 0.1485, 0.25, 0.4208], ["C", "4c", 0.3677, 0.25, 0.0598], ["C", "4c", 0.4851, 0.25, 0.1349], ["C", "8d", 0.0373, 0.6468, 0.1096], ["C", "8d", 0.1607, 0.6464, 0.2477], ["O", "4c", 0.049, 0.25, 0.5803], ["O", "4c", 0.1961, 0.25, 0.0543], ["O", "4c", 0.3162, 0.25, 0.4098], ["O", "4c", 0.4387, 0.25, 0.2151], ["N", "8d", 0.0987, 0.5441, 0.1786], ["H", "8d", -0.0178, 0.564, 0.0551], ["H", "8d", 0.2071, 0.5622, 0.3041]], "relaxed_in": "r²SCAN+rVV10", "starting_structure": "a measured one from the Crystallography Open Database"}, "values": {"magnetic_order": "antiferromagnetic", "kind_of_order_is_decided_in_this_method": true, "net_moment_μB_per_formula_unit": 0.0, "site_moments_μB": {"Cu": [0.59, -0.59], "O2": [0.07, -0.07], "O4": [0.05, -0.05], "N": [0.04, -0.04]}, "list_of_orders": [{"order": "the ground state's order (spins opposed in all of the Cu–Cu pairs at 4.31 Å and half at 6.41 Å)", "energy_meV_per_magnetic_atom": -17.1}, {"order": "spins opposed in all of the Cu–Cu pairs at 4.31 Å and none at 6.41 Å", "energy_meV_per_magnetic_atom": -15.9}, {"order": "spins opposed in all of the Cu–Cu pairs at 4.31 Å and all at 6.41 Å", "energy_meV_per_magnetic_atom": -15.8}, {"order": "spins opposed in half of the Cu–Cu pairs at 4.31 Å and half at 6.41 Å", "energy_meV_per_magnetic_atom": -9.6}, {"order": "parallel spins", "energy_meV_per_magnetic_atom": 0}]}, "ground_state": {"method": "r²SCAN+rVV10", "program": "dft", "energy_above_hull_meV_per_atom": 333}, "notes_on_the_results": {"notes": ["By their coarse meshes of k-points, the list's energies can be several meV off.", "Spins are opposed in all of the Cu–Cu pairs at 4.31 Å.", "This is the lowest state found from 11 collinear starts. The list's distances and energies, per Cu, are from rougher runs with fewer k-points, on the structure relaxed from parallel spins. With the two compared states relaxed and with the full k-points, this state lies 17.7 meV per Cu below parallel spins. The list leaves out further states, from −8.5 up."]}}